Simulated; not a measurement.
{"formula": "Ti8MnSn2", "space_group": "Immm", "property": "Bader charges", "method": {"name": "r²SCAN, with Bader's analysis of the density", "program": "our DFT code", "known_error": "In our tests on over 100 crystals, our DFT code's and VASP's mean charges of an element differed by 0.01 e in the median, and by about 0.3 e at most, in perchlorates, where our DFT code's match a calculation with all the electrons."}, "notes": ["Sites are numbered by element in the order of the structure's list, and are given only where an element's atoms differ by 0.05 e or more.", "A Bader charge is not an oxidation state: in a salt it's usually smaller, and in an alloy it also counts how the atoms share the space.", "Our own script averages the atoms' charges, and gives any maximum of the density on a bond between two like atoms of a non-metal or metalloid to those atoms.", "Electrons between the atoms, as in an electride, count as an atom's unless the density has a maximum there.", "The values leave out spin–orbit coupling.", "The remaining notes are on the crystal's structure and ground state.", "r²SCAN can give a metal moments that are too large, or that the real one lacks, and can choose the wrong order."], "structure": {"cell": {"a": 4.688, "b": 6.147, "c": 13.325}, "sites": [["Ti", "4g", 0, 0.2558, 0], ["Ti", "4i", 0, 0, 0.172], ["Ti", "8l", 0, 0.2388, 0.3755], ["Mn", "2b", 0, 0.5, 0.5], ["Sn", "4j", 0.5, 0, 0.311]], "relaxed_in": "r²SCAN", "starting_structure": "a calculated one from the Alexandria database"}, "values": {"mean_charges_e": {"Ti": 0.73, "Mn": -2.12, "Sn": -1.87}, "charges_of_unlike_sites_e": {"Ti1": 0.68, "Ti2": 0.75, "Ti3": 0.75}, "mean_basin_volumes_Å3": {"Ti": 13.8, "Mn": 21.7, "Sn": 29.9}}, "ground_state": {"method": "r²SCAN", "program": "our DFT code", "energy_above_hull_meV_per_atom": 48, "magnetic_order": "antiferromagnetic"}, "run_times": {"this_property": ["Our DFT code, r²SCAN single point with Bader charges (22 atoms, 240 k-points, spin-polarised): 2.7 min on 16 vCPUs (AMD EPYC)."]}}